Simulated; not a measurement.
{"formula": "PdGeO4", "space_group": "C2/m", "property": "large polarons", "method": {"name": "r²SCAN+rVV10, by Fröhlich's model and Feynman's solution of it, from the band masses, the Born charges and the vibrations at Γ, with the response to a field in r²SCAN", "program": "dft", "known_error": "In our tests on six simple semiconductors and halides, the electrons' coupling lay within 20% of the value that follows from measurements in five (listed by Devreese, arXiv:cond-mat/0004497) and was half of it in CuCl (whose measured phonon we took from memory), and holes, edges of d or f bands and compounds of Pb, Bi or Po weren't tested."}, "notes": ["Masses are in electron masses, at the polar phonons' energy from each band edge, and α is the Fröhlich coupling. The model leaves out short-range forces, which can trap a carrier whatever its α.", "Here k is in the reciprocal vectors of the cell that is given.", "The remaining notes are on the crystal's structure and ground state.", "In our tests on compounds of Rh, Ir, Pd, Pt or Au with oxygen or a halogen, the gap in r²SCAN+rVV10 was typically 30 to 50% narrower than HSE06's, which may itself be too wide."], "caution": "Some of these results are doubtful; see the notes after them.", "structure": {"cell": {"a": 8.943, "b": 2.937, "c": 5.132, "beta": 101}, "sites": [["Pd", "2a", 0, 0, 0], ["Ge", "2d", 0, 0.5, 0.5], ["O", "4i", 0.1097, 0, 0.3792], ["O", "4i", 0.3891, 0, 0.1441]], "relaxed_in": "r²SCAN+rVV10", "starting_structure": "a calculated one from the Alexandria database"}, "values": {"electron_frohlich_coupling": 1.18, "electron_polaron_binding_meV": 82, "electron_polaron_mass_m_e": 1.5, "hole_frohlich_coupling": 1.54, "hole_polaron_binding_meV": 110, "hole_polaron_mass_m_e": 3.0, "mean_longitudinal_polar_phonon_meV": 70}, "ground_state": {"method": "r²SCAN+rVV10", "program": "dft", "energy_above_hull_meV_per_atom": 95, "magnetic_order": "none"}, "notes_on_the_results": {"notes": ["ε∞ is 5.92 and ε₀ is 10.6, and 1/ε∞ − 1/ε₀, as a mean over directions, is 0.0711. The longitudinal polar modes that screen most lie between 55 and 83 meV.", "Electrons, at the zone-boundary point k = (0, 0, 0.5): the conductivity mass is 1.1, and α uses ⟨√m⟩² = 1.4. Summed over the polar modes, α is 1.18, and with a mean phonon of 69 meV the length √(ħ/2mω) is 6.3 Å. The polaron is bound by 81.8 meV, and its mass is 1.5. With the band's anisotropy, the coupling is taken to add to the polaron's mass as α = 1.68 would in a round band. By direction and band, the masses run from about 0.50 to 7.1 or more, so one mass stands for them only roughly. At 0.72 Å⁻¹ from this edge the band is still within 0.04 eV of it, where even the heaviest fitted mass would put it 0.27 eV away. So the band is flatter along that way than the model takes it to be, or has another valley there, and these carriers' values are rough.", "Holes, at a point near k = (0.01, 0.35, 0.5): the conductivity mass is 2.2, and α uses ⟨√m⟩² = 2.4. Summed over the polar modes, α is 1.54, and with a mean phonon of 70 meV the length √(ħ/2mω) is 4.8 Å. The polaron is bound by 110 meV, and its mass is 3.0. With the band's anisotropy, the coupling is taken to add to the polaron's mass as α = 1.73 would in a round band. By direction and band, the masses run from about 1.3 to 4.6 or more, so one mass stands for them only roughly. So heavy a carrier, with so short a length, may really be a small polaron, which this model doesn't describe."]}, "run_times": {"this_property": ["r²SCAN+rVV10 finite-difference Γ-point phonons with their ground state (6 atoms, 240 k-points): 39 s on 16 vCPUs (Intel Xeon).", "r²SCAN DFPT permittivity and Born charges with their ground state (6 atoms, 240 k-points, further k-points of its own for the field's response): 8 s on 16 vCPUs (AMD EPYC).", "r²SCAN+rVV10 single point with band energies, 5 runs (6 atoms, 128 k-points): from 5 s (bands at 15 k-points) to 9 s (bands at 105 k-points) on 4 vCPUs (Intel Xeon), summing to 33 s.", "r²SCAN+rVV10 single point with band energies (6 atoms, 128 k-points, bands at 393 k-points): 6 s on 16 vCPUs (Intel Xeon).", "Together these used 16 vCPU-minutes."]}}